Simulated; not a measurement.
{"formula": "La2Zn4Ga3Ge", "space_group": "P-4m2", "property": "Bader charges", "method": {"name": "r²SCAN, with Bader's analysis of the density", "program": "our DFT code", "known_error": "In our tests on over 100 crystals, our DFT code's and VASP's mean charges of an element differed by 0.01 e in the median, and by about 0.3 e at most, in perchlorates, where our DFT code's match a calculation with all the electrons."}, "notes": ["Sites are numbered by element in the order of the structure's list, and are given only where an element's atoms differ by 0.05 e or more.", "A Bader charge is not an oxidation state: in a salt it's usually smaller, and in an alloy it also counts how the atoms share the space.", "Our own script averages the atoms' charges, and gives any maximum of the density on a bond between two like atoms of a non-metal or metalloid to those atoms.", "Electrons between the atoms, as in an electride, count as an atom's unless the density has a maximum there."], "structure": {"cell": {"a": 4.334, "c": 10.423}, "sites": [["La", "2g", 0, 0.5, 0.2487], ["Zn", "1a", 0, 0, 0], ["Zn", "1b", 0.5, 0.5, 0], ["Zn", "2g", 0, 0.5, 0.6329], ["Ga", "1c", 0.5, 0.5, 0.5], ["Ga", "2g", 0, 0.5, 0.8689], ["Ge", "1d", 0, 0, 0.5]], "relaxed_in": "r²SCAN", "starting_structure": "a calculated one from the Alexandria database"}, "values": {"mean_charges_e": {"La": 1.48, "Zn": -0.21, "Ga": -0.48, "Ge": -0.65}, "charges_of_unlike_sites_e": {"Ga1": -0.3, "Ga2": -0.57}, "mean_basin_volumes_Å3": {"La": 22.9, "Zn": 17.0, "Ga": 20.0, "Ge": 21.9}}, "ground_state": {"method": "r²SCAN", "program": "our DFT code", "energy_above_hull_meV_per_atom": 29, "magnetic_order": "none"}, "run_times": {"this_property": ["Our DFT code, r²SCAN single point with Bader charges (10 atoms, 432 k-points): 42 s on 4 vCPUs (AMD EPYC)."]}}